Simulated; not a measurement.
{"formula": "PbTe", "space_group": "Fm-3m", "property": "a first look at the phonon spectrum and its stability", "method": {"name": "harmonic phonons in a learned potential, starting from the crystal as relaxed in r²SCAN+rVV10", "program": "the learned potential PET-OMAD", "settings": {"potential": "PET-OMAD"}, "run_in": "PET-OMAD", "by_quantity": ["standard entropy: PET-OMAD, harmonic, on a structure that the potential relaxed and DFT didn't, at 298 K", "heat capacity: PET-OMAD, harmonic, at constant volume, on a structure that the potential relaxed and DFT didn't, at 298 K", "highest phonon at Γ without LO–TO splitting: PET-OMAD, harmonic, on a structure that the potential relaxed and DFT didn't"], "in_general": "The potential, and not DFT, relaxes the crystal. Force constants come from moving each atom in a supercell. A potential has no electric fields or spins, so the LO–TO splitting is missing. In PET-MAD, 14 of 217 non-magnetic crystals known at room temperature have imaginary modes, and nine in ten of the stable ones' entropies lie within 8% of measured ones (CRC Handbook; Robie and Hemingway, 1995). The potential gives the forces, and no DFT is run. Our own scripts relax the crystal, and find the force constants and frequencies at the calculated wavevectors. phonopy interpolates, and the scripts sum over its modes."}, "notes": ["Dispersion: every mode's frequency in cm⁻¹ along three lines from Γ, in the reciprocal axes of the conventional cell, up to the wave that doubles the primitive cell. A point with * is interpolated."], "structure": {"cell": {"a": 6.492}, "sites": [["Pb", "4a", 0, 0, 0], ["Te", "4b", 0.5, 0.5, 0.5]], "relaxed_in": "r²SCAN+rVV10", "starting_structure": "a measured one from the Crystallography Open Database"}, "values": {"has_no_imaginary_phonon_by_a_learned_potential": true, "lowest_optical_phonon_at_Γ_(negative_if_imaginary)_by_a_learned_potential_in_cm⁻¹": 43, "highest_phonon_at_Γ_without_the_LO_shift_by_a_learned_potential_in_cm⁻¹": 43, "lowest_phonon_among_the_waves_that_double_the_cell_(negative_if_imaginary)_by_a_learned_potential_in_cm⁻¹": 17, "most_imaginary_phonon_(negative_or_0_if_there_is_none)_by_a_learned_potential_in_cm⁻¹": 0, "top_of_the_phonon_spectrum_by_a_learned_potential_in_cm⁻¹": 121, "mean_phonon_frequency_by_a_learned_potential_in_cm⁻¹": 66, "ratio_of_the_lowest_phonon_gap's_upper_edge_to_its_lower_(1_if_there_is_no_gap)_by_a_learned_potential": 1, "zero-point_energy_by_a_learned_potential_in_meV_per_atom": 12.3, "vibrational_entropy_at_298_K_by_a_learned_potential_in_J/(K·mol_of_atoms)": 56.1, "harmonic_heat_capacity_at_298_K_by_a_learned_potential_in_J/(K·mol_of_atoms)": 24.7}, "notes_on_the_results": {"notes": ["Harmonic phonons in the learned potential PET-OMAD, which learned PBEsol, from moving each atom in a supercell at least 22 Å across. The potential itself relaxed the crystal, to 33.37 Å³ per atom, and every value here is for that structure, which DFT didn't relax. The potential has no electric fields, so a polar insulator's LO–TO splitting is missing, and the top of its spectrum may be too low.", "Stability: no mode is imaginary at the wavevectors that were calculated, and the interpolation finds none between them, though it can miss a weak instability to a uniform strain.", "At Γ the optical modes are at 43 (×3) cm⁻¹. The whole spectrum's top is 121 cm⁻¹.", "On the zone's boundary, where a wave doubles the cell, the lowest mode at each point is 17 cm⁻¹ at X and 56 cm⁻¹ at L. The softest has 75% of its kinetic energy on Pb and 25% on Te, and moves the atoms mostly across the wavevector. Pb moves furthest.", "The spectrum has no gap wider than 6 cm⁻¹.", "The mean frequency is 66 cm⁻¹. By element it is 53 for Pb and 80 for Te. At 298 K the root-mean-square displacement along one axis is 0.151 Å for Pb and 0.129 Å for Te.", "The zero-point energy is 12.3 meV per atom, and the vibrational free energy, with it, is −95 meV per atom at 298 K, −301 at 600 K and −634 at 1000 K. At 298 K the entropy is 56.1 and the heat capacity at constant volume 24.7 J/(K·mol of atoms), which is 99% of 3R. These leave out anharmonicity, thermal expansion and any part of the electrons or spins.", "Along (ζ, 0, 0), ζ = 0: 0 (×3), 43 (×3); ζ = 1/4*: 16 (×2), 42, 52 (×2), 105; ζ = 1/2: 18 (×2), 58 (×2), 68, 99; ζ = 3/4*: 19 (×2), 47, 63 (×2), 89; ζ = 1: 17 (×2), 22, 64 (×2), 72.", "Along (ζ, ζ, 0), ζ = 0: as above; ζ = 1/4: 16, 37, 49, 54, 87, 118; ζ = 1/2: 25, 54, 68, 78, 95, 101; ζ = 3/4: 25, 40, 51, 72, 88, 97; ζ = 1: 17 (×2), 22, 64 (×2), 72.", "Along (ζ, ζ, ζ), ζ = 0: as above; ζ = 1/8*: 23 (×2), 28, 65 (×2), 91; ζ = 1/4*: 39 (×2), 50, 89 (×2), 120; ζ = 3/8*: 51 (×2), 75, 96 (×2), 110; ζ = 1/2: 56 (×2), 88, 95 (×2), 101."]}, "run_times": {"this_calculation": ["The learned potential PET-OMAD, relaxation, and finite-displacement phonons in a supercell (256 atoms, 12 displacements): 15 s on 4 vCPUs (AMD EPYC).", "phonopy, phonon spectrum and thermal properties from given force constants (2 atoms): 2 s on 4 vCPUs (AMD EPYC).", "phonopy, phonon dispersion from given force constants (2 atoms): 1 s on 4 vCPUs (AMD EPYC).", "Together these used 72 vCPU-seconds."]}}